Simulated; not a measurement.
{"formula": "Cs2TeI6", "space_group": "Fm-3m", "property": "the gap and the moments in HISS, a hybrid with two range separations", "method": {"name": "a middle-range hybrid, starting from the crystal as relaxed in r²SCAN+rVV10", "program": "dft", "run_in": "HISS", "in_general": "HISS has exact exchange only at middle range (Lucero et al., 2012). Spin–orbit coupling and zero-point motion are left out. Allowing for those, in our tests it usually beat HSE06 in main-group semiconductors above 1.5 eV (tetrahedral ones mostly within 0.3), copper and silver halides, and wide-gap ionic crystals, though there it stays too narrow. Narrower gaps were too wide, and transition-metal oxides' by up to 3 eV. The DFT code gives the levels and the moments, and our own scripts find the band edges among them.", "caveats": ["Spin–orbit coupling, which is left out, may narrow this gap. In our tests on 207 iodides, pooled over methods from PBE and r²SCAN to hybrids and G₀W₀, it took 0.2 eV off the gap in the median, and up to 0.5.", "The authors of HISS fitted its three parameters partly to the band gaps of a small set of solids, and this crystal may have been among them."]}, "notes": ["The DFT code calculated the crystal as relaxed in r²SCAN+rVV10, with no atom moved, in HISS, which has exact exchange only at middle range, on PBE: at most 36%, where two electrons are 0.8 Å apart, and none where they meet or are far apart."], "structure": {"cell": {"a": 11.683}, "sites": [["Cs", "8c", 0.25, 0.25, 0.25], ["Te", "4a", 0, 0, 0], ["I", "24e", 0.252, 0, 0]], "relaxed_in": "r²SCAN+rVV10", "starting_structure": "a calculated one from the Materials Project"}, "values": {"band_gap_by_HISS_in_eV": 1.88, "excess_of_the_least_direct_gap_over_the_band_gap_by_HISS_in_eV": 0.37}, "notes_on_the_results": {"notes": ["Band gap (HISS): 1.88 eV, indirect, from W to L. The least direct gap is 2.26 eV, at L. Spin–orbit coupling, which is left out, may narrow this gap. In our tests on 207 iodides, pooled over methods from PBE and r²SCAN to hybrids and G₀W₀, it took 0.2 eV off the gap in the median, and up to 0.5. r²SCAN+rVV10's own gap is 1.46 eV, from Γ to L, and its least direct gap is 1.80 eV."]}, "run_times": {"this_calculation": ["HISS single point with band energies (9 atoms, 4×4×4 k-mesh, bands at 1 k-point): 2.1 min on 16 vCPUs (Intel Xeon)."]}}